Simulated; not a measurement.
{"formula": "Cs2CePmSe4", "space_group": "P2/m", "property": "magnetic ground state among collinear orders", "method": {"name": "r²SCAN+rVV10", "program": "our DFT code", "known_error": "On compounds of Ce, Yb and the actinides in our tests, it told rightly whether a magnet has a net moment or is an antiferromagnet in 29 of 41, and gave moments to 30 of 43 that have no magnetic order. Its competing phases and elements may have used any of our builds. Put on one zero, their energies agreed within 0.13 meV per atom in nine of ten, but about one magnetic run in fifty ended in another state."}, "notes": ["The moments are spins alone, and a site's is that within a sphere whose radius is about 0.4 of its atom's shortest bond.", "Pm is calculated as trivalent, with its 4f electrons held in the core, so their moment and levels are left out. Its PAW file is pslibrary's, regenerated with an added f projector that was set by agreement with VASP.", "r²SCAN leaves the 4f electron of trivalent Ce at the Fermi level, which can make an insulator a metal. A partly filled 4f shell has several states in r²SCAN, and a calculation can end in one that is up to 0.1 eV per atom above the lowest.", "The moment on Ce is the spin alone, without the orbital moment, which opposes the spin and is usually larger."], "caution": "Some of these results are doubtful; see the notes after them.", "values": {"magnetic_order_without_the_4f_moments_of_Pm": "antiferromagnetic", "kind_of_order_is_decided_in_this_method": false, "net_moment_without_the_4f_moments_of_Pm_μB_per_formula_unit": 0.0, "site_moments_without_the_4f_moments_of_Pm_μB": {"Ce": [1.01, -1.01]}, "list_of_orders": [{"order": "the ground state's order (spins opposed in all of the Ce–Ce pairs at 4.36 Å, none at 7.56 Å and all at 8.70 Å)", "energy_meV_per_magnetic_atom": -0.3}, {"order": "spins opposed in all of the Ce–Ce pairs at 4.36 Å, all at 7.56 Å and all at 8.70 Å", "energy_meV_per_magnetic_atom": -0.2}, {"order": "spins opposed in all of the Ce–Ce pairs at 4.36 Å, none at 7.56 Å and none at 8.70 Å", "energy_meV_per_magnetic_atom": -0.2}, {"order": "spins opposed in all of the Ce–Ce pairs at 4.36 Å, all at 7.56 Å and none at 8.70 Å", "energy_meV_per_magnetic_atom": -0.2}, {"order": "parallel spins", "energy_meV_per_magnetic_atom": 0}]}, "structure": {"cell": {"a": 7.557, "b": 4.363, "c": 8.698, "beta": 106.82}, "sites": [["Cs", "1a", 0, 0, 0], ["Cs", "1e", 0.5, 0.5, 0], ["Ce", "1f", 0, 0.5, 0.5], ["Pm", "1g", 0.5, 0, 0.5], ["Se", "2m", 0.2337, 0, 0.6916], ["Se", "2n", 0.2726, 0.5, 0.309]], "relaxed_in": "r²SCAN+rVV10", "starting_structure": "a calculated one from the Alexandria database"}, "ground_state": {"method": "r²SCAN+rVV10", "program": "our DFT code", "energy_above_hull_meV_per_atom": 0}, "notes_on_the_results": {"notes": ["By their coarse meshes of k-points, the list's energies can be several meV off.", "The magnetic order is undecided, since the lowest states are too close to rank with confidence. One of them has a net moment of 1.0 μB per formula unit, and the values are for another. Spins are opposed in all of the Ce–Ce pairs at 4.36 Å. The spins form alternating (011) layers, 3.9 Å apart.", "This is the lowest state found from nine collinear starts. The list's distances and energies, per Ce, are from rougher runs with fewer k-points, on the structure relaxed from parallel spins. With the full k-points, and relaxed only where that promised a gain, this state lies 0.4 meV per Ce below parallel spins. Relaxing this order promised next to no gain, so its structure is the one to which the parallel start relaxed. The gap depends on the order: in r²SCAN+rVV10 and on the same k-points, another state, with a net moment of 1.0 μB per formula unit, has a gap that is 0.05 eV narrower. The list leaves out further states, from 0.0 up.", "Beside the open 4f shell of trivalent Ce, the gap in r²SCAN+rVV10 usually opens at the 4f levels, and one of this size was typically a third of HSE06's in our tests."]}}